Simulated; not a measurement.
{"what": "the Zr 3d XPS line, atom by atom", "series": ["the Zr 3d line in this stack, by the atom's bonds and depth, with typical atoms of the commonest and the most unlike bondings"], "stack": "monoclinic ZrO₂(010) between TiN(001) electrodes", "model": "The clean cell has 288 atoms and an area of 108 Å², with sides of 10.7 and 10.8 Å. It repeats the electrode and the oxide with no vacuum, so it's a shorted capacitor with two interfaces, whose outer planes of metal are 21.6 Å apart. The electrode is 5 atomic planes of rock-salt TiN(001). It's strained by +3.3% and −2.3% in the plane, to fit the oxide, which has r²SCAN's lattice. The oxide has its exact formula, with no further oxygen for the electrode. From interface 1 to 2, its planes of 8 cations have 12, 12, 16, 16, 16, 16, 13 and 11 O atoms before, between and after them. The electrode has drawn O outwards, so that the oxide's outer layers are rebuilt and have O vacancies of their own. The learned potential PET-MAD annealed its faces from 2200 K, with springs that kept the electrode whole and the layers from mixing. r²SCAN took the lowest of 3 such stacks, tried 14 local disturbances on it (none of the last round lowered it by over 0.06 eV), and relaxed its atoms and period. It is one model, and a real interface has many structures. This stack's scavenging energies on an inner site of N are for the electrode's middle plane. ", "method": "XPS binding energies by ΔSCF in VASP 6.6.1, with plane waves to 420 eV and PAW potentials, in the meta-GGA r²SCAN, the meta-GGA LAK and the GGA PBEsol, each self-consistent. A binding energy is the total energy with one core electron taken from one atom, less the ground state's, with the atoms held. The valence electrons relax about the hole. The hole is spherical and has no spin, and the other core electrons are frozen, so there are no multiplets, spin–orbit splittings, satellites or widths. The structures were relaxed beforehand in our DFT code's r²SCAN. The runs have the one k-point (¼, ¼, 0), 0.2 eV of Gaussian smearing and no spin. The electron goes to the Fermi level, so the cell stays neutral. The hole's periodic images are removed by this study's own model of a Gaussian charge between grounded plates, with the oxide's calculated optical permittivity. The metal's electrons screen the hole, partly on its own atom, whose gain is counted in the bands within about 1 eV of the Fermi level. Holes are made only in the metal and within about 5.5 Å of it, since in so small a cell a further one and its images can pull the oxide's conduction band down to the Fermi level. The PAW files are N, O, Ti_sv and Zr_sv. Where mixing didn't settle, a run went on by direct minimisation, and any error from FEXCP is that first try's.", "known_errors": "Against measurements, this study's HSE06 values (r²SCAN's at metals) were off on average by 0.32 eV (28.4%) in 55 shifts of atoms at interfaces or defects (with the right sign in 50 of the 51 of 0.3 eV or more), 0.33 eV (12.1%) in 16 shifts between layers (with the right sign in 16 of the 16 of 0.3 eV or more) and 0.42 eV (42% of a typical shift of 1 eV) in 38 lines counted from another element's or from a metal's Fermi level. Our marks are 25% with nine right signs in ten for each of the first two groups, and 0.5 eV for the third. By those, the first misses. Without GeO₂'s values, whose miss led us to change Ge's PAW file, the first group was 0.29 eV (26.6%) off, and the first misses. 49 more measured values have no calculated one. A measured peak's assignment to a bonding is itself often inferred, and some were measured on another shell, as Ga's and Ge's 3d. As a test of the frozen core, HSE06's shifts between gas molecules were set against all-electron ΔSCF in PySCF: Zr 3d was, in one shift, 0.09 eV (4%) too large. The oxide's binding energies include this model's interface dipole, and are probably too high: against 18 measurements, such stacks' barriers for electrons in our DFT code's HSE06 were 0.8 eV off on average (25%) with oxidised interfaces and 1.3 eV (42%) with stoichiometric ones, mostly too low. In r²SCAN, in two stacks on Ru, a 4 × 4 mesh of k-points lowered the metal's line by 0.12 to 0.13 eV, which can be most of a metal atom's shift, and six of the oxide's by up to 0.06 eV (6% of a shift of 1 eV). In four stacks, twice the area moved eight of the oxide's lines by −0.07 to +0.12 eV. It raised most those whose hole draws part of an electron into the oxide, as happens where the barrier is low. ", "notes": ["No value is given where the hole and its periodic images pull an empty level of the oxide down to the Fermi level, and so draw electrons from the metal, which sudden photoemission need not do. That is so in r²SCAN, LAK and PBEsol for Zr153 and Zr253.", "A hole within 3.5 Å of the metal can take much of an electron from it. Its value is then that of this well-screened state, which lies up to about 1 eV under the poorly screened one, may hold only part of the line's intensity, and doesn't count in a mean line. That is so in r²SCAN, LAK and PBEsol for Zr276, Zr130, Zr279, Zr280 and Zr274.", "With spin, our DFT code's r²SCAN gives some of the clean stack's atoms moments of up to 0.4 μB, which these runs lack."], "conventions": "A shift is positive where the binding energy is higher, and counts from a layer's mean line in the clean stack: Zr 3d from that of the monoclinic ZrO₂(010). A mean line is that of the layer's regular inner atoms, with their mean initial state and the mean screening of up to three of them. In the oxide they are those 3 to 5.5 Å from the metal, which screens them more than it would a thick film, and so unevenly that this zero is uncertain by a few tenths of an eV. A shift's initial-state part is that of the core's Kohn–Sham level in the ground state, and its final-state part is the rest, which comes from how the hole is screened. Each binding energy is calculated as a difference from the same line in a gas. A shift uses no measured value. Bader charges are our DFT code's, in r²SCAN, without the hole. Atoms keep their numbers in the clean stack. A depth counts from the plane that divides two layers, which an interface's own atoms can lie on either side of.", "mean_lines": [{"line": "Zr 3d", "layer": "monoclinic ZrO₂(010)", "inner_atoms": 10, "of_which_a_hole_counts_in_the_mean": 0, "shift_eV": "the zero", "standard_deviation_of_their_initial_state_shifts_in_PBEsol_eV": 0.23}], "atoms_with_a_hole": [{"atom": "Zr130", "place": "2.3 Å into the monoclinic ZrO₂(010) from the electrode's outer plane at interface 1", "bonds_angstrom": {"O124": 1.952, "O127": 2.12, "O142": 2.134, "N106": 2.204, "O126": 2.204, "O123": 2.226}, "bader_charge": 2.53, "Zr 3d binding energy from the Fermi level, less that of gaseous ZrF₄ from the vacuum, eV": {"r²SCAN": -9.72, "LAK": -9.66, "PBEsol": -9.62}, "its_gain_of_electrons_with_the_hole_in_r²SCAN": 0.83}, {"atom": "Zr153", "place": "5.3 Å into the monoclinic ZrO₂(010) from the electrode's outer plane at interface 1", "bonds_angstrom": {"O161": 2.063, "O144": 2.066, "O147": 2.138, "O165": 2.155, "O146": 2.195, "O141": 2.225, "O170": 2.607}, "bader_charge": 2.68}, {"atom": "Zr253", "place": "5.4 Å into the monoclinic ZrO₂(010) from the electrode's outer plane at interface 2", "bonds_angstrom": {"O262": 2.008, "O245": 2.053, "O267": 2.069, "O242": 2.133, "O264": 2.318, "O257": 2.326, "O237": 2.517}, "bader_charge": 2.64}, {"atom": "Zr279", "place": "3.5 Å into the monoclinic ZrO₂(010) from the electrode's outer plane at interface 2", "bonds_angstrom": {"O285": 2.054, "O264": 2.058, "O283": 2.093, "O267": 2.097, "O271": 2.156, "O259": 2.206}, "bader_charge": 2.63, "Zr 3d binding energy from the Fermi level, less that of gaseous ZrF₄ from the vacuum, eV": {"r²SCAN": -9.07, "LAK": -9.01, "PBEsol": -9.02}, "its_gain_of_electrons_with_the_hole_in_r²SCAN": 0.85}, {"atom": "Zr276", "place": "3.1 Å into the monoclinic ZrO₂(010) from the electrode's outer plane at interface 2", "bonds_angstrom": {"O272": 1.942, "O287": 1.968, "O284": 1.994, "O263": 2.15, "O259": 2.238}, "bader_charge": 2.64, "Zr 3d binding energy from the Fermi level, less that of gaseous ZrF₄ from the vacuum, eV": {"r²SCAN": -9.08, "LAK": -9.01, "PBEsol": -9.05}, "its_gain_of_electrons_with_the_hole_in_r²SCAN": 0.76}, {"atom": "Zr280", "place": "2.7 Å into the monoclinic ZrO₂(010) from the electrode's outer plane at interface 2", "bonds_angstrom": {"O284": 2.013, "O286": 2.048, "O260": 2.103, "O283": 2.207, "O268": 2.242, "O288": 2.344, "N2": 2.637, "O264": 2.791}, "bader_charge": 2.67, "Zr 3d binding energy from the Fermi level, less that of gaseous ZrF₄ from the vacuum, eV": {"r²SCAN": -8.59, "LAK": -8.48, "PBEsol": -8.59}, "its_gain_of_electrons_with_the_hole_in_r²SCAN": 0.74}, {"atom": "Zr274", "place": "2.7 Å into the monoclinic ZrO₂(010) from the electrode's outer plane at interface 2", "bonds_angstrom": {"O286": 1.985, "O269": 2.051, "O262": 2.137, "O258": 2.177, "O282": 2.234, "O270": 2.352, "N6": 2.619}, "bader_charge": 2.63, "Zr 3d binding energy from the Fermi level, less that of gaseous ZrF₄ from the vacuum, eV": {"r²SCAN": -8.89, "LAK": -8.79, "PBEsol": -8.88}, "its_gain_of_electrons_with_the_hole_in_r²SCAN": 0.7}], "PBEsol's initial-state shifts of all the Zr atoms, with no hole": [{"layer": "monoclinic ZrO₂(010)", "bonded_to": "five O and one N", "atoms": 8, "mean_eV": -0.38, "range_eV": [-0.74, 0.2]}, {"layer": "monoclinic ZrO₂(010)", "bonded_to": "six O and one N", "atoms": 3, "mean_eV": -0.12, "range_eV": [-0.15, -0.09]}, {"layer": "monoclinic ZrO₂(010)", "bonded_to": "seven O and one N", "atoms": 2, "mean_eV": 0.01, "range_eV": [-0.05, 0.07]}, {"layer": "monoclinic ZrO₂(010)", "bonded_to": "five O", "atoms": 2, "mean_eV": -0.27, "range_eV": [-0.33, -0.22]}, {"layer": "monoclinic ZrO₂(010)", "bonded_to": "six O", "atoms": 8, "mean_eV": 0.02, "range_eV": [-0.4, 0.43]}, {"layer": "monoclinic ZrO₂(010)", "bonded_to": "seven O", "atoms": 33, "mean_eV": 0.11, "range_eV": [-0.36, 0.41]}], "median minutes for one hole on 32 CPUs, with each functional starting from the last one's orbitals": {"PBEsol": 15.6, "r²SCAN": 10.4, "LAK": 10.7}, "run_times": ["single points of the ground state in VASP, in PBEsol, then r²SCAN, then LAK (288 atoms): 5,636 s on 32 vCPUs (Intel Xeon).", "single points with a core hole in VASP, in PBEsol, then r²SCAN, then LAK, 7 runs (288 atoms): 1,263 to 3,528 s each on 32 vCPUs (AMD EPYC, Intel Xeon)."]}